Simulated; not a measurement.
{"formula": "CaY2F8", "space_group": "C2/m", "property": "spin–orbit splittings at the band edges", "method": {"name": "r²SCAN with spin–orbit coupling", "program": "dft", "known_error": "In our tests on 11 semiconductors with no atom heavier than tellurium, r²SCAN's split-off energies were typically 5% under the measured ones (in Carrier and Wei, arXiv:cond-mat/0403409), while its gaps are usually too narrow, and its spin splittings have had only one test against measurement (Sakano et al., arXiv:1205.3005)."}, "notes": ["The bands, and so the gap, were made self-consistent with spin–orbit coupling, with no atom moved.", "The crystal has an inversion, which with time reversal keeps every level twofold, so no band's spins are split.", "Coordinates of k are in the reciprocal axes of the conventional cell.", "The remaining notes are on the crystal's structure and ground state.", "The gap of a halide in r²SCAN is typically 25 to 35% too narrow, by our tests."], "structure": {"cell": {"a": 6.805, "b": 10.029, "c": 4.189, "beta": 103.78}, "sites": [["Ca", "2a", 0, 0, 0], ["Y", "4h", 0, 0.3195, 0.5], ["F", "4g", 0, 0.2354, 0], ["F", "4i", 0.3676, 0, 0.1954], ["F", "8j", 0.1918, 0.1327, 0.5813]], "relaxed_in": "r²SCAN", "starting_structure": "a guess, made by putting other elements into another crystal's structure, and relaxing or resizing it with learned potentials"}, "values": {"r²SCAN_gap_without_the_coupling_eV": 7.84, "r²SCAN_gap_with_the_coupling_eV": 7.84, "valence_top_at": "zone-boundary point k = (0, 1, 0.5)", "conduction_bottom_at": "Γ", "valence_spin_splitting_meV": 0, "valence_spin_splitting_coefficient_α_eV_Å": 0, "conduction_spin_splitting_meV": 0, "conduction_spin_splitting_coefficient_α_eV_Å": 0}, "ground_state": {"method": "r²SCAN", "program": "dft", "energy_above_hull_meV_per_atom": 64, "magnetic_order": "none"}, "notes_on_the_results": {"notes": ["Without the coupling, neither edge is a threefold level that lies clear of the other bands, so no split-off energy is given."]}, "run_times": {"this_property": ["r²SCAN+SOC single point with band energies (11 atoms, 80 k-points, with a search for the band edges over many further k-points): 8 s on 16 vCPUs (AMD EPYC)."]}}